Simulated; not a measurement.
{"formula": "ThAu2P2", "space_group": "P-3m1", "property": "refractive index and optical absorption", "method": {"name": "r²SCAN by independent particles, moved to HSE06's gap, without excitons, local fields, phonons or spin–orbit coupling", "program": "dft", "known_error": "In our tests on 54 crystals with direct gaps over 1.2 eV, it missed the refractive index measured below the gap by 3% on average, while Abbe numbers were about a quarter too high, and absorption near the edge was often only half the measured."}, "notes": ["If p, d or f levels of Au form a band edge, spin–orbit coupling mixes them, which can shrink the spread between polarisations.", "Coordinates of k are in the reciprocal axes of the conventional cell."], "caution": "Some of these results are doubtful; see the notes after them.", "values": {"refractive_index_at_long_wavelengths": 4.68, "electronic_permittivity": 21.9, "refractive_index_at_589_nm": 5.21, "refractive_index_at_589_nm_by_polarisation": {"across c": 5.08, "along c": 5.47}, "birefringence_at_long_wavelengths": 0.556, "birefringence_at_589_nm": 0.384, "abbe_number": null, "onset_of_direct_absorption_at_1_per_μm_eV": 1.06, "onset_above_band_gap_eV": 0.6, "onset_of_direct_absorption_at_10_per_μm_eV": 1.18, "direct_absorption_at_589_nm_per_μm": 64, "efficiency_of_an_ideal_solar_cell_0.5_μm_thick_by_direct_absorption_percent": 8.3}, "structure": {"cell": {"a": 4.227, "c": 6.735}, "sites": [["Th", "1a", 0, 0, 0], ["Au", "2d", "1/3", "2/3", 0.3317], ["P", "2d", "1/3", "2/3", 0.751]], "relaxed_in": "r²SCAN", "starting_structure": "a guess, made by putting other elements into another crystal's structure, and relaxing or resizing it with learned potentials"}, "ground_state": {"method": "r²SCAN", "program": "dft", "energy_above_hull_meV_per_atom": 56, "magnetic_order": "none"}, "notes_on_the_results": {"notes": ["Every transition is moved up by 0.32 eV, which makes the least direct gap 1.06 eV, as in HSE06. The band gap in HSE06 is 0.46 eV, and without phonons nothing is absorbed between the two.", "The transition across r²SCAN's least direct gap, at a point near k = (0.01, 0, 0.31), is allowed: its Kane energy 2|p|²/m is 2.13 eV, as a mean over polarisations (3.2 across c and 0.00 along c). Another strong transition lies only 0.03 eV higher, and isn't counted.", "Some polarisation reaches 1 per μm at 1.06 eV, and at 1.42 eV all of them do, a spread of 0.35 eV. By axis, it is first reached at 1.06 eV across c and 1.42 eV along c.", "Up to 8 eV, the mean ε₂, smoothed by 0.1 eV, has peaks of 29 at 2.2 eV and 7.5 at 7.7 eV.", "Light of 589 nm lies above the direct gap, so the index there is the real part of a complex one, which we haven't tested and which can change fast with the wavelength. The mean index doesn't rise from 656 nm to 486, where it is 4.98 and 3.52, so it has no Abbe number.", "Sunlight (AM1.5G) offers 66.8 mA/cm² above the band gap of 0.46 eV, of which a film 500 nm thick on a mirror, with no reflection at its front, absorbs 45.0 by direct transitions. With only the radiative loss of a perfect absorber with that gap, a film's efficiency would be 8.3%. With so indirect a gap a real film also absorbs with a phonon's help, as silicon does, and could be far more efficient.", "Spin–orbit coupling, which is left out, narrows the least direct gap by 0.12 eV, and may move the onsets by as much.", "The onsets share the error of HSE06's gap. In our tests on 27 semiconductors to which it gave under 1 eV, HSE06 missed the measured gap by 0.2 eV on average.", "The remaining notes are on the crystal's structure and ground state.", "In r²SCAN, a gap as narrow as this crystal's is often half the real one, or less."]}, "run_times": {"this_property": ["HSE06 single point with band energies (5 atoms, 196 k-points, bands at 5 k-points): 26 s on 16 vCPUs (Intel Xeon).", "r²SCAN single point with independent-particle optics (5 atoms, 450 k-points, 63 bands, k·p interpolation between the k-points): 54 s on 4 vCPUs (Intel Xeon).", "r²SCAN single point with independent-particle optics (5 atoms, 450 k-points, 1 k-point for the optics, 20 empty bands): 18 s on 4 vCPUs (Intel Xeon).", "Together these used 12 vCPU-minutes."]}}